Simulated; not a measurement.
{"formula": "Zr2TiInC", "space_group": "P4/mmm", "property": "orbital make-up of the electronic states", "method": {"name": "r²SCAN, with Löwdin's projections of the states", "program": "our DFT code", "known_error": "In our tests on 61 crystals, our DFT code and VASP agreed within 0.05 eV on a centre and 1 point on a share nine times in ten, but another choice of orbitals often changes a share by 10 to 60% of itself, and typically moves a centre by 0.1 eV, or by 0.3 for an early metal's d and 0.7 for a metal's p."}, "notes": ["Our DFT code projects the states on free atoms' orbitals, made orthogonal by Löwdin's method, and our own script averages over energy, so counts and shares are approximate.", "A shell's centre is the mean energy of the middle 80% of its filled states, over all its element's atoms, and its marks are the means around their 10% and 90% points. Its count includes its share of the bonds, so a formally empty shell has one too.", "Energies are from the Fermi level, and states are counted down to −17 eV. A shell may have gaps between its marks, so its centre is a mean and needn't be a level. Weight in a distant band can pull a mark far out, and the centre too.", "Densities of states are of both spins, and are converged to about 5%, except beside narrow peaks and in dips. Those at the Fermi level are averaged over about 0.1 eV, so beside a steep edge they take in its tail.", "The rest of the states lies in shells that aren't named, such as most elements' outer s, or in no orbital, as between the atoms. Most metals' empty p shells aren't projected on, so their neighbours' counts and shares take in part of that weight.", "These states are calculated without spin–orbit coupling, which would split In 5p.", "The remaining notes are on the crystal's structure and ground state.", "r²SCAN can give a metal moments that are too large, or that the real one lacks, and can choose the wrong order."], "caution": "The crystal's structure or ground state is in some doubt; see the notes after the results.", "structure": {"cell": {"a": 4.605, "c": 4.21}, "sites": [["Zr", "2e", 0, 0.5, 0.5], ["Ti", "1a", 0, 0, 0], ["In", "1c", 0.5, 0.5, 0], ["C", "1b", 0, 0, 0.5]], "relaxed_in": "r²SCAN", "starting_structure": "a calculated one from the Alexandria database"}, "values": {"filled_shells": {"Zr 4d": {"electrons_per_atom": 3.0, "centre_eV": -2.38, "lower_mark_eV": null, "upper_mark_eV": -0.4}, "Ti 3d": {"electrons_per_atom": 2.8, "centre_eV": -1.85, "lower_mark_eV": -5.4, "upper_mark_eV": -0.3}, "In 5s": {"electrons_per_atom": 1.1, "centre_eV": -6.43, "lower_mark_eV": -7.1, "upper_mark_eV": -4.7}, "In 5p": {"electrons_per_atom": 2.6, "centre_eV": -2.35, "lower_mark_eV": -4.4, "upper_mark_eV": -1.6}, "C 2p": {"electrons_per_atom": 3.4, "centre_eV": -3.48, "lower_mark_eV": -4.9, "upper_mark_eV": -2.2}}, "states_at_the_fermi_level_per_eV_per_atom": 0.46, "mean_states_per_eV_per_atom_in_ranges_from_the_fermi_level": {"−1.5 to 0 eV": 0.45, "−0.3 to 0 eV": 0.52, "0 to 0.3 eV": 0.47, "0 to 1.5 eV": 0.79}, "shares_at_the_fermi_level_percent": {"Zr 4d": 52, "Ti 3d": 37, "In 5p": 2, "C 2p": 2, "the rest": 5}, "states_at_the_fermi_level_per_eV_per_atom_of_its_element": {"Zr 4d": 0.6, "Ti 3d": 0.86, "In 5s": 0.004, "In 5p": 0.054, "C 2p": 0.05}}, "ground_state": {"method": "r²SCAN", "program": "our DFT code", "energy_above_hull_meV_per_atom": 23, "magnetic_order": "ferromagnetic", "kind_of_order_is_decided_in_this_method": false}, "notes_on_the_results": {"notes": ["Part of Zr 4d lies far down, among the s bands, which pull its lower mark down to −6.5 eV, so that isn't given as a value.", "Within 1.5 eV of the Fermi level the density of states, per eV and atom and averaged over about 0.1 eV, is highest (1.04) at +0.95 eV. Within 1.5 eV of the Fermi level it is lowest (0.30) at −1.10 eV.", "The remaining notes are on the crystal's structure and ground state.", "The magnetic order is undecided, since the lowest states are too close to rank with confidence."]}, "run_times": {"this_property": ["Our DFT code, r²SCAN single point with density of states (5 atoms, 576 k-points, 3,136-point k-mesh for the density of states, spin-polarised): 23 s on 16 vCPUs (AMD EPYC)."]}}